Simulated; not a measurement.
{"formula": "SrCa2MgAg4", "space_group": "R-3m", "property": "electric field gradients and quadrupole couplings", "method": {"name": "r²SCAN", "program": "dft", "known_error": "In our tests on 74 crystals, 83 quadrupole couplings of various elements lay typically 10% from the measured ones, and within 25% four times in five, though small ones can be far off."}, "notes": ["The gradients are for atoms at rest. Vzz is the tensor's principal value of largest size. A coupling is the size of eQVzz/h, for the isotope's tabulated quadrupole moment Q (Stone, IAEA, INDC(NDS)-0833, 2021). A site's number counts its element's sites in the structure's order."], "caution": "Some of these results are doubtful; see the notes after them.", "values": {"sites": {"Sr": {"Vzz_1e21_V_per_m2": -1.16, "asymmetry": 0.0, "isotope": "87Sr", "quadrupole_coupling_size_MHz": 8.55, "highest_NQR_line_MHz": 1.42}, "Ca": {"Vzz_1e21_V_per_m2": 2.15, "asymmetry": 0.0, "isotope": "43Ca", "quadrupole_coupling_size_MHz": 2.12, "highest_NQR_line_MHz": 0.455}, "Mg": {"Vzz_1e21_V_per_m2": -0.2, "asymmetry": 0.0, "Vzz_axis": "along c (towards a neighbouring Ag)", "isotope": "25Mg", "quadrupole_coupling_size_MHz": 0.971, "highest_NQR_line_MHz": 0.291}, "Ag1": {"Vzz_1e21_V_per_m2": 6.72, "asymmetry": 0.0}, "Ag2": {"Vzz_1e21_V_per_m2": -3.14, "asymmetry": 0.0}}}, "structure": {"cell": {"a": 5.141, "c": 26.159}, "sites": [["Sr", "3a", 0, 0, 0], ["Ca", "6c", 0, 0, 0.2414], ["Mg", "3b", 0, 0, 0.5], ["Ag", "6c", 0, 0, 0.1265], ["Ag", "6c", 0, 0, 0.3934]], "relaxed_in": "r²SCAN", "starting_structure": "a calculated one from the Alexandria database"}, "ground_state": {"method": "r²SCAN", "program": "dft", "energy_above_hull_meV_per_atom": 69, "magnetic_order": "none"}, "notes_on_the_results": {"notes": ["At Sr, Ca, Ag1 and Ag2, a coarser mesh of k-points may change the gradient by up to a quarter, or by 0.04 × 10²¹ V/m² where it is small."]}, "run_times": {"this_property": ["r²SCAN single point with electric field gradients, 2 runs (8 atoms): 12 s (1,323 k-points) and 26 s (2,048 k-points) on 16 vCPUs (Intel Xeon)."]}}